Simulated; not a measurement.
{"formula": "CuInSe2", "space_group": "I-42d", "property": "sound speeds, the Debye temperature, and rough estimates of the thermal conductivity", "method": {"name": "Christoffel's equation for sound, starting from the crystal as relaxed in vdW-DF2", "program": "VASP 6.6.1", "run_in": "vdW-DF2", "by_quantity": ["Debye temperature, longitudinal speed of sound, transverse speed of sound: vdW-DF2, from the elastic constants"], "in_general": "The elastic constants, from strained cells in the ground state's own method, give the speeds and the Debye temperature. Cahill's model gives the conductivity of a glass, and Slack's formula a rough one for the crystal, with no scattering calculated and the anharmonicity guessed from Poisson's ratio. In our test on 51 measured crystals, with r²SCAN's elastic constants, Slack's was typically off by a factor of 2.6, either way. The ground state's own program gives the stresses. Our own scripts fit the elastic constants to them, and apply the published formulas."}, "values": {"longitudinal_sound_speed_of_a_polycrystal_in_km/s": 3.63, "shear_sound_speed_of_a_polycrystal_in_km/s": 1.89, "Debye_mean_of_the_sound_speeds_in_km/s": 2.08, "highest_sound_speed_in_any_direction_in_km/s": 3.9, "lowest_sound_speed_in_any_direction_in_km/s": 1.44, "acoustic_impedance_of_a_polycrystal_in_MRayl": 18.1, "Debye_temperature_from_the_elastic_constants_in_K": 204, "least_lattice_thermal_conductivity_at_300_K_by_Cahill's_model_in_W/(m_K)": 0.43, "lattice_thermal_conductivity_at_300_K_by_Slack's_formula_in_W/(m_K)": null}, "structure": {"cell": {"a": 6.056, "c": 12.202}, "sites": [["Cu", "4a", 0, 0, 0], ["In", "4b", 0, 0, 0.5], ["Se", "8d", 0.2212, 0.25, 0.125]], "relaxed_in": "vdW-DF2", "starting_structure": "a measured one from the Crystallography Open Database"}, "notes_on_the_results": {"notes": ["Sound, from the elastic constants by VASP's vdW-DF2: in a polycrystal 3.63 km/s lengthwise and 1.89 in shear, from a bulk modulus of 42.2 GPa, a shear modulus of 17.7 GPa and a density of 4.99 g/cm³. Its acoustic impedance is 18.1 MRayl.", "The three waves' speeds in km/s are 3.35, 2.25 and 2.24 along a; 3.37, 2.24 and 2.24 along c. Over all directions they range from 1.44 to 3.90.", "Debye temperature: 204 K, from a mean speed of 2.08 km/s, which is over the single crystal's directions and weights the slowest waves most.", "Cahill's model gives 0.43 W/(m K) at 300 K for the conductivity that its lattice would have as a glass, which is roughly the least that it could have.", "In vdW-DF2 it is a metal, whose electrons carry and scatter heat, so Slack's estimate is left out."]}, "run_times": {"this_calculation": ["The learned potential PET-OMat, finite-difference Hessian to precondition DFT's relaxation, 4 runs (8 atoms): 16 to 17 s each on 4 vCPUs (AMD EPYC), summing to 65 s.", "VASP, vdW-DF2 relaxation in a fixed cell for the elastic constants, 4 runs (8 atoms, 11×11×11 k-mesh): from 15 min to 30 min (both of those: 3 steps) on 16 vCPUs (AMD EPYC), summing to 90 min.", "Together these used 24 vCPU-hours."]}}